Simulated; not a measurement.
{"formula": "GdRu2SiC", "space_group": "Cmcm", "property": "orbital make-up of the electronic states", "method": {"name": "r²SCAN, with Löwdin's projections of the states", "program": "our DFT code", "known_error": "In our tests on 61 crystals, our DFT code and VASP agreed within 0.05 eV on a centre and 1 point on a share nine times in ten, but another choice of orbitals often changes a share by 10 to 60% of itself, and typically moves a centre by 0.1 eV, or by 0.3 for an early metal's d and 0.7 for a metal's p."}, "notes": ["Our DFT code projects the states on free atoms' orbitals, made orthogonal by Löwdin's method, and our own script averages over energy, so counts and shares are approximate.", "A shell's centre is the mean energy of the middle 80% of its filled states, over all its element's atoms, and its marks are the means around their 10% and 90% points. Its count includes its share of the bonds, so a formally empty shell has one too.", "r²SCAN puts Gd's filled 4f states about 3 eV too high, and its empty ones too low.", "Energies are from the Fermi level, and states are counted down to −12 eV, or −17 for Gd 5d, Si 3p and C 2p. A shell may have gaps between its marks, so its centre is a mean and needn't be a level. Weight in a distant band can pull a mark far out, and the centre too.", "Densities of states are of both spins, and are converged to about 5%, except beside narrow peaks and in dips. Those at the Fermi level are averaged over about 0.1 eV, so beside a steep edge they take in its tail.", "The rest of the states lies in shells that aren't named, such as most elements' outer s, or in no orbital, as between the atoms. Most metals' empty p shells aren't projected on, so their neighbours' counts and shares take in part of that weight.", "The d shell of Gd is wide enough to take in part of the neighbours' states, so its weight in the filled states and at the Fermi level can be too high.", "These states are calculated without spin–orbit coupling, which would split Gd 4f.", "The remaining notes are on the crystal's structure and ground state.", "r²SCAN can choose the wrong magnetic order in a metal."], "structure": {"cell": {"a": 3.835, "b": 11.052, "c": 7.133}, "sites": [["Gd", "4c", 0, 0.4509, 0.25], ["Ru", "8f", 0, 0.1642, 0.0574], ["Si", "4c", 0, 0.7297, 0.25], ["C", "4a", 0, 0, 0]], "relaxed_in": "r²SCAN", "starting_structure": "a measured one from the Crystallography Open Database"}, "values": {"filled_shells": {"Gd 5d": {"electrons_per_atom": 2.1, "centre_eV": null, "lower_mark_eV": null, "upper_mark_eV": -0.4}, "Gd 4f": {"electrons_per_atom": 7.1, "centre_eV": -4.92, "lower_mark_eV": -5.1, "upper_mark_eV": -4.7}, "Ru 4d": {"electrons_per_atom": 7.3, "centre_eV": -2.98, "lower_mark_eV": -5.8, "upper_mark_eV": -0.6}, "Si 3p": {"electrons_per_atom": 2.7, "centre_eV": -3.64, "lower_mark_eV": -5.5, "upper_mark_eV": -1.0}, "C 2p": {"electrons_per_atom": 3.0, "centre_eV": -4.3, "lower_mark_eV": -5.6, "upper_mark_eV": -1.7}}, "states_at_the_fermi_level_per_eV_per_atom": 0.44, "mean_states_per_eV_per_atom_in_ranges_from_the_fermi_level": {"−1.5 to 0 eV": 0.69, "−0.3 to 0 eV": 0.61, "0 to 0.3 eV": 0.44, "0 to 1.5 eV": 0.36}, "shares_at_the_fermi_level_percent": {"Ru 4d": 60, "Gd 5d": 18, "Si 3p": 8, "C 2p": 6, "Gd 4f": 1, "the rest": 8}, "states_at_the_fermi_level_per_eV_per_atom_of_its_element": {"Gd 5d": 0.39, "Gd 4f": 0.025, "Ru 4d": 0.67, "Si 3p": 0.17, "C 2p": 0.14}}, "ground_state": {"method": "r²SCAN", "program": "our DFT code", "energy_above_hull_meV_per_atom": 0, "magnetic_order": "antiferromagnetic"}, "notes_on_the_results": {"notes": ["Part of Gd 5d lies far down, among the s bands, which pull its lower mark down to −9.1 eV, and can pull its centre too, which comes out at −3.10 eV, so neither is given as a value.", "Within 1.5 eV of the Fermi level the density of states, per eV and atom and averaged over about 0.1 eV, is highest (1.05) at −0.40 eV. It stays above half of that from −0.62 to −0.08 eV. Within 1.5 eV of the Fermi level it is lowest (0.26) at +0.85 eV."]}, "run_times": {"this_property": ["Our DFT code, r²SCAN single point with density of states (20 atoms, 175 k-points, 972-point k-mesh for the density of states, spin-polarised): 3.1 min on 16 vCPUs (AMD EPYC)."]}}